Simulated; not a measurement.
{"formula": "Zr2TaB6", "space_group": "P6/mmm", "property": "electric field gradients and quadrupole couplings", "method": {"name": "r²SCAN", "program": "dft", "known_error": "In our tests on 74 crystals, 83 quadrupole couplings of various elements lay typically 10% from the measured ones, and within 25% four times in five, though small ones can be far off."}, "notes": ["The gradients are for atoms at rest. Vzz is the tensor's principal value of largest size. A coupling is the size of eQVzz/h, for the isotope's tabulated quadrupole moment Q (Stone, IAEA, INDC(NDS)-0833, 2021).", "Spin–orbit coupling is left out, which can move the gradients at and beside Ta. In our tests it moved some heavy elements' by next to nothing, and Bi's in Bi₂Se₃ by over half."], "caution": "Some of these results are doubtful; see the notes after them.", "structure": {"cell": {"a": 5.436, "c": 3.463}, "sites": [["Zr", "2c", "1/3", "2/3", 0], ["Ta", "1a", 0, 0, 0], ["B", "6k", 0.3297, 0, 0.5]], "relaxed_in": "r²SCAN", "starting_structure": "a calculated one from the Alexandria database"}, "values": {"sites": {"Zr": {"Vzz_1e21_V_per_m2": 3.56, "asymmetry": 0.0, "isotope": "91Zr", "quadrupole_coupling_size_MHz": 15.1, "highest_NQR_line_MHz": 4.54}, "Ta": {"Vzz_1e21_V_per_m2": 13.6, "asymmetry": 0.0, "isotope": "181Ta", "quadrupole_coupling_size_MHz": 1043, "highest_NQR_line_MHz": 224}, "B": {"Vzz_1e21_V_per_m2": -0.23, "asymmetry": 0.35, "Vzz_axis": "at right angles to c", "isotope": "11B", "quadrupole_coupling_size_MHz": 0.222, "highest_NQR_line_MHz": 0.113}}}, "ground_state": {"method": "r²SCAN", "program": "dft", "energy_above_hull_meV_per_atom": 13, "magnetic_order": "none"}, "notes_on_the_results": {"notes": ["By Löwdin's projections, B's p orbital along the axis of Vzz holds 0.86 electrons, and the two across it 0.88 each on average. These counts move charge from anions to cations, so they compare only between sites with like neighbours, and to about 0.03 electron. In our tests an imbalance of under 0.2 electron followed the gradient poorly.", "At Zr and Ta, a coarser mesh of k-points may change the gradient by up to a quarter, or by 0.04 × 10²¹ V/m² where it is small."]}, "run_times": {"this_property": ["r²SCAN single point with electric field gradients (9 atoms, 5,400 k-points): 8 s on 16 vCPUs (AMD EPYC).", "r²SCAN single point with electric field gradients (9 atoms, 2,592 k-points): 12 s on 4 vCPUs (AMD EPYC).", "r²SCAN single point (9 atoms, 1,134 k-points): 7 s on 4 vCPUs (AMD EPYC).", "Together these used 3.4 vCPU-minutes."]}}